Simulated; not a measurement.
{"material": "amorphous SiO₂/largely crystalline HfO₂ with an oxide layer of 50% Nb and 50% Zr", "family": "dipole layers between amorphous silica and largely crystalline hafnia", "design": {"dopant": "Nb", "codopant": "Zr", "share": 50}, "added_cations_1e14_per_cm2": {"Nb": 3.63, "Zr": 3.63}, "method": "Learned potentials made this structure. NEP89 quenched the two films, and PET-MAD relaxed them, and then, with every mass set to 25 u, melted the middle of the stack at 5000 K, held it at 3200 K for 4.5 ps, cooled it to 1400 K in 9 ps and then to 100 K, and relaxed it. r²SCAN at 500 eV (PAW, Γ point, dipole correction) then relaxed it for up to 12 steps, towards 0.12 eV/Å. Atoms tagged 0 stayed where the potentials put them, and those tagged 2 moved as one body. The undoped stacks' and crystalline oxides' values were calculated beforehand in the DFT code, with the same PAW files. A threshold shift is the vacuum step of a blank, which is the same stack with a layer of HfO₂, less this stack's.", "check_against_measurements": "This method missed its check: for six elements, differences between mean shifts were 0.32 V off, where 0.25 was allowed and predicting no change gives 0.44. That supports a large change's direction, and not its size. The other quantities are unchecked. No measured shift was compared for Nb. No measured shift was compared for Zr.", "limits": "There is no silicon channel, gate metal or fixed charge, and the layer was put at the interface by hand. The potentials have no explicit long-range electrostatics. PET-MAD's energies favour large dipoles more than r²SCAN's do, so it probably exaggerates differences between layers. The slab's free faces can set its gap. The melt's height is fixed by an assumed volume for each oxide, which the added thickness mostly repeats.", "note": "This is one small glass. Its step scatters from glass to glass by 0.6 to 1.2 V, depending on the layer, so only the mean of many is a prediction. A state's shares are as the DFT code divides it among the atoms, and another division would give other shares.", "zero_of_the_shifts": "The blank only adds HfO₂ to HfO₂, which should shift nothing, yet its vacuum step lies 0.26 ± 0.05 V from that of the stack with no layer, for an unknown cause. So the zero of these shifts is unsure by about that much, and those from the blank were mostly more negative than the measured ones. This layer's mean shift is negative from the blank and positive from the stack with no layer, so the calculation doesn't show which way it moves a threshold.", "threshold_shift_of_all_cells_V": {"mean": -0.132, "standard_error": 0.067, "cells": 126, "mean_from_the_stack_with_no_layer": 0.133}, "r2SCAN": {"vacuum_step_hafnia_less_silica_eV": -2.05, "slab_gap_eV": 3.283, "highest_filled_state_shares": {"O": 0.96, "Si": 0.04, "Hf": 0.0, "Zr": 0.0, "Nb": 0.0}, "lowest_empty_state_shares": {"O": 0.32, "Si": 0.01, "Hf": 0.01, "Zr": 0.03, "Nb": 0.63}, "threshold_shift_V": 0.662, "largest_force_left_eV_per_angstrom": 0.098, "dopants": {"Nb": {"effective_coordination_number": 4.75, "oxygen_bond_angstrom": 1.943, "share_of_its_oxygens_on_Si": 0.26, "share_of_its_oxygens_on_Hf": 0.53}, "Zr": {"effective_coordination_number": 4.66, "oxygen_bond_angstrom": 2.041, "share_of_its_oxygens_on_Si": 0.28, "share_of_its_oxygens_on_Hf": 0.5}}, "Si_O_Si_bridges": 42, "oxygens_on_one_Si": 12, "O_O_bonds": 0}, "structure_from_the_learned_potentials": {"cell_angstrom": [10.5, 10.5, 29.0], "elements": "O O O Si O O Si Si O O O O O O Si O O Si Si O O O Si O O Si Si Si Si O O O Si Si O O O O O O O O O Si O Si O O O O O O Si Si Si O Si O Si O Si O O Si O Si Si O O O O O O O Hf O O O Hf O O O Hf O O O O Hf Hf Hf O Hf Hf Hf O Hf Hf O Hf O Hf Hf O O O Hf Hf O O O O O Hf O O O Hf O O O Hf Hf O Hf O Hf Hf O O O O O O O O O Hf O O O O O O O Zr O Zr O O O O Nb O Nb Nb Nb O O O O O Zr O O Zr O O O O O", "tags": "00101011101100111000011000001111010101111000110011001100011111110000110021212221121112122211212111211121221221111212221222212111111222112222121211111111111111111111111111", "positions_angstrom": [[1.993, 1.491, 8.761], [4.124, 2.274, 7.364], [1.727, 8.23, 13.008], [9.264, 4.665, 5.839], [8.716, 8.898, 9.886], [5.684, 2.677, 5.332], [5.637, 10.342, 9.28], [3.728, 3.825, 11.044], [7.941, 0.245, 13.324], [8.797, 4.752, 7.394], [9.864, 0.071, 11.187], [0.919, 5.844, 9.721], [2.145, 7.383, 7.824], [10.11, 0.345, 8.516], [6.562, 4.971, 10.752], [0.699, 8.316, 10.016], [3.602, 3.647, 9.456], [0.971, 0.713, 7.753], [4.201, 2.12, 5.758], [4.209, 0.537, 5.396], [8.827, 8.846, 5.849], [3.284, 2.431, 11.72], [8.575, 10.372, 9.168], [0.707, 1.694, 6.47], [6.186, 9.282, 5.829], [2.077, 8.446, 6.591], [9.853, 7.606, 6.159], [4.667, 9.713, 6.217], [4.074, 1.026, 11.635], [4.007, 7.838, 11.688], [7.972, 4.508, 11.454], [6.734, 4.674, 9.148], [0.854, 7.152, 8.788], [9.125, 3.406, 11.038], [7.365, 2.613, 7.463], [5.278, 4.182, 11.376], [4.688, 10.034, 7.805], [4.641, 0.825, 10.124], [0.443, 5.663, 12.584], [9.777, 8.389, 12.451], [3.026, 10.317, 11.913], [10.065, 7.369, 7.785], [2.804, 2.816, 5.185], [7.881, 3.848, 8.381], [7.143, 0.552, 9.793], [9.315, 0.719, 12.605], [1.689, 9.894, 7.196], [1.978, 3.761, 7.462], [0.192, 3.778, 10.964], [6.262, 6.526, 10.91], [3.549, 8.567, 5.916], [7.71, 10.076, 7.852], [2.366, 2.952, 16.044], [1.059, 5.13, 11.196], [2.926, 2.761, 8.331], [8.186, 3.61, 5.166], [1.425, 3.113, 6.077], [5.688, 8.892, 10.008], [9.97, 8.909, 10.921], [4.085, 0.011, 17.868], [5.608, 7.938, 11.308], [9.078, 2.257, 12.17], [5.205, 1.158, 12.783], [3.129, 8.851, 12.591], [9.304, 6.249, 5.423], [7.235, 2.443, 5.841], [7.643, 9.903, 6.242], [7.726, 0.898, 5.55], [8.754, 3.044, 9.503], [2.646, 4.925, 11.493], [0.268, 4.088, 5.506], [0.856, 7.983, 5.608], [8.492, 4.886, 23.781], [9.479, 10.037, 18.224], [1.948, 3.134, 23.405], [1.8, 9.559, 15.409], [8.49, 1.387, 23.777], [0.476, 10.135, 22.02], [9.863, 8.384, 22.306], [9.558, 1.268, 20.15], [8.82, 5.91, 14.472], [0.474, 3.136, 22.018], [5.688, 4.836, 18.545], [4.48, 3.127, 18.287], [3.153, 1.516, 15.699], [3.199, 10.142, 21.822], [9.601, 8.322, 20.157], [1.949, 10.135, 23.407], [1.949, 6.633, 23.401], [7.199, 6.634, 23.409], [6.651, 10.079, 18.165], [5.694, 1.422, 18.324], [4.615, 8.386, 22.304], [2.899, 10.212, 19.62], [3.243, 8.386, 23.773], [8.113, 10.114, 19.715], [8.092, 6.719, 19.78], [7.086, 7.814, 15.937], [7.195, 3.134, 23.406], [7.043, 3.183, 18.189], [8.272, 3.101, 19.819], [0.323, 8.451, 18.516], [0.8, 1.385, 23.833], [7.086, 4.87, 20.018], [3.243, 4.884, 23.772], [9.862, 1.385, 22.306], [2.984, 3.056, 19.639], [6.052, 8.388, 23.834], [5.725, 3.133, 22.016], [4.332, 1.302, 20.112], [1.76, 1.446, 19.812], [9.91, 3.208, 18.71], [0.152, 5.057, 18.349], [3.201, 6.636, 21.818], [4.353, 4.912, 20.181], [5.727, 6.636, 22.019], [4.61, 1.384, 22.306], [0.802, 4.887, 23.831], [9.312, 6.803, 18.008], [8.45, 10.135, 21.822], [7.198, 10.135, 23.406], [9.861, 4.885, 22.306], [8.493, 8.385, 23.779], [5.674, 8.207, 14.545], [0.802, 8.382, 23.832], [2.892, 6.572, 19.638], [0.163, 1.3, 18.325], [4.127, 6.216, 18.033], [9.318, 1.832, 16.736], [1.469, 10.113, 18.092], [7.047, 1.4, 19.884], [8.449, 6.635, 21.823], [0.477, 6.634, 22.012], [6.05, 4.884, 23.83], [7.763, 2.871, 14.508], [9.615, 5.183, 20.115], [4.614, 4.884, 22.302], [6.049, 1.384, 23.832], [3.196, 3.13, 21.818], [3.241, 1.386, 23.781], [4.297, 8.399, 19.874], [8.447, 3.138, 21.822], [1.23, 3.318, 14.937], [5.729, 10.136, 22.013], [0.281, 5.038, 14.478], [9.876, 8.13, 15.455], [5.548, 8.411, 18.262], [3.357, 4.243, 16.103], [6.431, 1.825, 16.328], [1.804, 8.39, 19.925], [1.454, 6.724, 18.045], [7.997, 3.044, 16.305], [7.025, 8.429, 20.028], [3.489, 10.121, 15.848], [0.279, 8.909, 14.086], [8.33, 6.412, 16.128], [3.86, 9.12, 14.029], [1.553, 6.279, 15.216], [4.194, 8.319, 16.557], [5.512, 10.211, 15.289], [9.769, 4.71, 16.489], [6.493, 1.183, 14.246], [10.437, 0.256, 13.716], [4.725, 6.485, 14.665], [3.364, 6.244, 16.027], [1.712, 2.744, 17.56], [7.128, 4.973, 16.493], [6.608, 6.691, 18.321], [1.832, 4.754, 19.591], [6.308, 8.399, 12.696]]}, "structure_after_r2SCAN": {"cell_angstrom": [10.5, 10.5, 29.0], "elements": "O O O Si O O Si Si O O O O O O Si O O Si Si O O O Si O O Si Si Si Si O O O Si Si O O O O O O O O O Si O Si O O O O O O Si Si Si O Si O Si O Si O O Si O Si Si O O O O O O O Hf O O O Hf O O O Hf O O O O Hf Hf Hf O Hf Hf Hf O Hf Hf O Hf O Hf Hf O O O Hf Hf O O O O O Hf O O O Hf O O O Hf Hf O Hf O Hf Hf O O O O O O O O O Hf O O O O O O O Zr O Zr O O O O Nb O Nb Nb Nb O O O O O Zr O O Zr O O O O O", "tags": "00101011101100111000011000001111010101111000110011001100011111110000110021212221121112122211212111211121221221111212221222212111111222112222121211111111111111111111111111", "positions_angstrom": [[1.993, 1.491, 8.761], [4.124, 2.274, 7.364], [1.908, 8.42, 12.873], [9.264, 4.665, 5.839], [8.782, 9.002, 9.997], [5.684, 2.677, 5.332], [5.717, 10.42, 9.189], [3.781, 3.9, 11.013], [8.167, 0.281, 13.359], [8.797, 4.752, 7.394], [10.16, 0.107, 11.229], [0.93, 5.774, 9.597], [2.145, 7.383, 7.824], [10.11, 0.345, 8.516], [6.627, 5.024, 10.727], [0.727, 8.259, 10.045], [3.616, 3.668, 9.439], [0.971, 0.713, 7.753], [4.201, 2.12, 5.758], [4.209, 0.537, 5.396], [8.827, 8.846, 5.849], [3.409, 2.502, 11.72], [8.598, 10.397, 9.15], [0.707, 1.694, 6.47], [6.186, 9.282, 5.829], [2.077, 8.446, 6.591], [9.853, 7.606, 6.159], [4.667, 9.713, 6.217], [4.251, 1.14, 11.521], [4.208, 7.894, 11.615], [8.014, 4.518, 11.439], [6.73, 4.658, 9.141], [0.854, 7.152, 8.788], [9.179, 3.432, 11.016], [7.365, 2.613, 7.463], [5.306, 4.325, 11.365], [4.688, 10.034, 7.805], [4.747, 0.963, 9.988], [0.516, 5.924, 12.383], [9.925, 8.522, 12.552], [3.246, 10.405, 11.792], [10.065, 7.369, 7.785], [2.804, 2.816, 5.185], [7.881, 3.848, 8.381], [7.224, 0.641, 9.765], [9.529, 0.754, 12.597], [1.689, 9.894, 7.196], [1.978, 3.761, 7.462], [0.246, 3.814, 11.05], [6.445, 6.605, 10.808], [3.549, 8.567, 5.916], [7.71, 10.076, 7.852], [2.75, 3.189, 15.762], [1.106, 5.185, 11.099], [2.926, 2.761, 8.331], [8.186, 3.61, 5.166], [1.425, 3.113, 6.077], [5.806, 8.96, 9.879], [10.086, 8.968, 10.974], [4.469, 0.234, 17.642], [5.791, 8.019, 11.177], [9.131, 2.231, 12.087], [5.466, 1.272, 12.579], [3.352, 8.955, 12.478], [9.304, 6.249, 5.423], [7.235, 2.443, 5.841], [7.643, 9.903, 6.242], [7.726, 0.898, 5.55], [8.83, 3.099, 9.476], [2.681, 4.983, 11.451], [0.268, 4.088, 5.506], [0.856, 7.983, 5.608], [8.86, 5.141, 23.483], [9.856, 10.313, 17.906], [2.316, 3.388, 23.107], [2.102, 9.753, 15.205], [8.858, 1.642, 23.478], [0.844, 10.39, 21.721], [10.231, 8.639, 22.008], [9.938, 1.524, 19.845], [9.193, 6.285, 14.276], [0.842, 3.391, 21.719], [6.069, 5.083, 18.256], [4.849, 3.377, 18.003], [3.504, 1.726, 15.468], [3.567, 10.396, 21.523], [9.982, 8.588, 19.823], [2.316, 10.389, 23.109], [2.317, 6.888, 23.102], [7.567, 6.889, 23.11], [7.046, 10.345, 17.887], [6.061, 1.665, 18.08], [4.982, 8.641, 22.005], [3.236, 10.458, 19.332], [3.611, 8.641, 23.475], [8.508, 10.37, 19.419], [8.452, 6.966, 19.514], [7.448, 8.116, 15.747], [7.563, 3.389, 23.107], [7.408, 3.411, 17.921], [8.652, 3.356, 19.529], [0.669, 8.698, 18.094], [1.168, 1.64, 23.535], [7.455, 5.11, 19.734], [3.611, 5.139, 23.473], [10.23, 1.639, 22.007], [3.355, 3.312, 19.347], [6.419, 8.643, 23.535], [6.092, 3.388, 21.717], [4.695, 1.562, 19.833], [2.125, 1.699, 19.507], [10.279, 3.458, 18.405], [0.536, 5.288, 18.082], [3.569, 6.891, 21.519], [4.727, 5.165, 19.894], [6.095, 6.891, 21.72], [4.978, 1.639, 22.007], [1.17, 5.142, 23.533], [9.677, 6.973, 17.808], [8.818, 10.39, 21.524], [7.566, 10.39, 23.107], [10.228, 5.14, 22.008], [8.861, 8.639, 23.481], [6.021, 8.459, 14.352], [1.17, 8.637, 23.534], [3.259, 6.823, 19.33], [0.528, 1.56, 18.003], [4.483, 6.413, 17.747], [9.66, 2.104, 16.435], [1.854, 10.385, 17.752], [7.426, 1.651, 19.627], [8.817, 6.89, 21.525], [0.845, 6.889, 21.713], [6.418, 5.139, 23.532], [8.009, 3.15, 14.266], [9.978, 5.39, 19.854], [4.982, 5.139, 22.003], [6.416, 1.639, 23.534], [3.564, 3.385, 21.52], [3.609, 1.641, 23.483], [4.67, 8.633, 19.621], [8.814, 3.393, 21.523], [1.606, 3.521, 14.654], [6.097, 10.39, 21.714], [0.622, 5.235, 14.261], [10.338, 8.335, 15.678], [5.938, 8.686, 18.024], [3.746, 4.472, 15.785], [6.743, 2.074, 16.086], [2.16, 8.636, 19.538], [1.84, 6.937, 17.703], [8.325, 3.322, 16.047], [7.398, 8.697, 19.747], [3.807, 10.324, 15.658], [0.554, 9.053, 14.081], [8.72, 6.737, 15.93], [4.131, 9.24, 13.884], [1.914, 6.508, 14.885], [4.52, 8.549, 16.371], [5.769, 10.449, 15.083], [10.16, 4.971, 16.206], [6.744, 1.438, 14.051], [10.66, 0.386, 13.74], [5.141, 6.711, 14.494], [3.702, 6.476, 15.77], [2.091, 3.035, 17.28], [7.532, 5.239, 16.293], [6.96, 6.951, 18.072], [2.199, 5.008, 19.328], [6.565, 8.559, 12.487]]}, "run_times": ["melt and quench of 2 cells with the learned potential PET-MAD, 64 runs (170 atoms): 2,002 to 7,638 s each on 4 vCPUs (AMD EPYC, Intel Xeon).", "r²SCAN relaxation, 128 runs (170 atoms): 120 to 1,322 s each on 16 vCPUs (AMD EPYC, Intel Xeon).", "HSE06 single point, 4 runs (170 atoms): 693 to 792 s each on 16 vCPUs (AMD EPYC)."]}